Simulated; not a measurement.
{"series": "Al in the voids of amorphous diborides", "what_changes": "the metal", "about": "These values are gathered from the members' own records, and the series may have further members that aren't given here. A pair of members is compared in the methods that have both. The methods disagree on it if two put it in opposite orders, each by more than any stated margin, and it's otherwise too close to tell if one is within that margin. Signs are counted likewise. A percentage is null where the mean size is within the margin. Agreement between methods doesn't show that they're right.", "quantities": [{"quantity": "the mean solution energy of an extra atom that was put into a void, against its element, in eV", "methods_and_checks": ["Plane-wave PAW DFT, on paths that a learned potential proposed, in cells of 100 to 120 atoms that learned potentials quenched. The other methods are single points on them, and PBEsol's and RPBE's are scaled to their own volumes. This missed its check. It rests on three loose measurements of Cu's activation energy, with a mark of 25% on average. The last probably includes the energy of solution, and our mean top over the element is 58% under it. We found no value that we could use for amorphous Ta–N, Ta–Si–N, Ti–Si–N, W–N or a carbide. In 32 scored cases in metallic glasses the same barrier was on average 53% off, and too low in all. So these single hops' barriers and rates shouldn't be taken for those of long-range diffusion. No solution energy was checked. Sites differ, so in nitrides and carbides a case's mean solution energy has a standard error of about 0.24 eV (34% of its typical size), and its mean barrier one of 0.23 eV (18%). In other hosts those are 0.16 eV (26%) and 0.18 eV (16%)."], "members": [{"member": "amorphous TiB₂"}, {"member": "amorphous TaB₂", "note": "In 1 of 6 places it took a host atom's site. Its record has doubts on 2 of 6 places.", "r²SCAN": 0.51, "PBEsol": 0.24, "RPBE": 0.51}]}, {"quantity": "the mean barrier of the lowest single hop that was found from where it came to rest, in eV", "methods_and_checks": ["Plane-wave PAW DFT, on paths that a learned potential proposed, in cells of 100 to 120 atoms that learned potentials quenched. The other methods are single points on them, and PBEsol's and RPBE's are scaled to their own volumes. This missed its check. It rests on three loose measurements of Cu's activation energy, with a mark of 25% on average. The last probably includes the energy of solution, and our mean top over the element is 58% under it. We found no value that we could use for amorphous Ta–N, Ta–Si–N, Ti–Si–N, W–N or a carbide. In 32 scored cases in metallic glasses the same barrier was on average 53% off, and too low in all. So these single hops' barriers and rates shouldn't be taken for those of long-range diffusion. No solution energy was checked. Sites differ, so in nitrides and carbides a case's mean solution energy has a standard error of about 0.24 eV (34% of its typical size), and its mean barrier one of 0.23 eV (18%). In other hosts those are 0.16 eV (26%) and 0.18 eV (16%)."], "members": [{"member": "amorphous TiB₂", "note": "In 4 of 6 places it took a host atom's site. Its record has doubts on 4 of 6 places.", "r²SCAN": 2.15, "PBEsol": 2.12, "RPBE": 2.0}, {"member": "amorphous TaB₂", "note": "In 1 of 6 places it took a host atom's site. Its record has doubts on 2 of 6 places.", "PBEsol": 2.14, "RPBE": 1.94}]}, {"quantity": "the mean energy at that hop's top, against the guest's element, in eV", "methods_and_checks": ["Plane-wave PAW DFT, on paths that a learned potential proposed, in cells of 100 to 120 atoms that learned potentials quenched. The other methods are single points on them, and PBEsol's and RPBE's are scaled to their own volumes. This missed its check. It rests on three loose measurements of Cu's activation energy, with a mark of 25% on average. The last probably includes the energy of solution, and our mean top over the element is 58% under it. We found no value that we could use for amorphous Ta–N, Ta–Si–N, Ti–Si–N, W–N or a carbide. In 32 scored cases in metallic glasses the same barrier was on average 53% off, and too low in all. So these single hops' barriers and rates shouldn't be taken for those of long-range diffusion. No solution energy was checked. Sites differ, so in nitrides and carbides a case's mean solution energy has a standard error of about 0.24 eV (34% of its typical size), and its mean barrier one of 0.23 eV (18%). In other hosts those are 0.16 eV (26%) and 0.18 eV (16%)."], "members": [{"member": "amorphous TiB₂"}, {"member": "amorphous TaB₂", "note": "In 1 of 6 places it took a host atom's site. Its record has doubts on 2 of 6 places.", "r²SCAN": 2.63, "PBEsol": 2.38, "RPBE": 2.45}]}]}